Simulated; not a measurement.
{"step": "Al(N(CH3)2)I2* → Al(N(CH3)2)I* + I*", "face": "γ-TiAl(110)", "about": "Part of a network of reactions for the thermal atomic layer deposition of TiAl on itself. The slab was cut from the crystal at rev-vdW-DF2's lattice (a = 2.808, c = 4.064 Å), and is 8.4 Å thick, with its lowest 57% of atoms held and Al outermost. Its indices are those of the usual four-atom cell, whose a is √2 times that one. In rev-vdW-DF2 it had the lowest surface energy, by only 1 to 3%, of 8 endings of 5 low-index faces that aren't polar, each in its smallest cell, at chemical potentials midway between those of the film's equilibria with its two neighbouring solids. In rev-vdW-DF2's tests of this slab with Cl, CO and an adatom, a finer k-mesh than the energies' moved an energy of adsorption by up to 0.02 eV (1.3%), a wider cell (where the site was the same) by 0.02 eV (1.4%), and more held layers by 0.09 eV (6.0%), where the percentages are of those energies' mean size. The film is taken to be this form of the crystal, though it may grow in another, or be amorphous. The clean slab has no moment in rev-vdW-DF2, but r²SCAN+rVV10 has a magnetic state that is 5 meV an atom lower, which isn't used.", "method": "Plane-wave PAW DFT in our DFT code. rev-vdW-DF2 made the structures and vibrations, from starts that learned potentials proposed, and r²SCAN+rVV10, optB88-vdW and RPBE are single points on those structures. optB88-vdW is close kin to rev-vdW-DF2, so their agreement shows little, and RPBE has no dispersion, so it binds large fragments too weakly. A star marks what is adsorbed. Each fragment is alone in its cell on a clean face, where a film that grows is crowded and rough. Energies are electronic, with no zero-point energy unless they say so. The slab is Al48Ti36, with its lowest 48 atoms held, in a cell of 1.37 nm² by 25 Å, with a dipole correction. Its k-mesh is 2×2 shifted for structures and 3×3 for energies, which are extrapolated from a Gaussian smearing of 0.2 eV. Each energy had a search for lower electronic states. rev-vdW-DF2's also tested for a magnet, and the other methods have spin only where it found one. Wavenumbers are with the slab held still, so by the reduced mass the stretch of a bond to one of its atoms is too low, by up to about half where that atom is much the lighter. Reactants and products are each at their lowest found, and apart, from runs that aren't among those timed here. Free molecules and solids were relaxed in rev-vdW-DF2 too, in cells and meshes of their own, and each method has one cutoff for them and the slab. Atoms count as bonded within 1.22 times the sum of their covalent radii plus 0.1 Å, and hollows of different stacking aren't told apart.", "search": "The learned potential PET-MAD began 18 scans and 40 guesses with the bonds half made, and refined the lowest, which it also tried at 24 other places. Another learned potential climbed from 32 copies of the lowest tops. DFT tried 4 of the lowest paths, and a lower one may exist. Moves between sites and conformers are taken to be faster than the step. One calculator jumped between all these structures, which is the likely cause of any warning on its trajectory's energy.", "known_errors": ["Against 15 barriers of small molecules on Ru, Rh, Ir and NiAl, derived from measurements (three are those of functionals that match molecular beams, one of them RPBE), the mean absolute error was 0.41 eV (46% of the mean size) in rev-vdW-DF2, 0.50 (55%) in r²SCAN+rVV10, 0.35 (39%) in optB88-vdW and 0.16 (18%) in RPBE. On average rev-vdW-DF2 put the 7 from the gas 0.56 eV (77%) too low, the 5 splittings on the surface 0.29 eV (31%) too low and the 3 recombinations 0.28 eV (22%) too high. In rev-vdW-DF2, 29 differences between them of over 0.2 eV (0.87 on average) were 58% off, and 86% had the right sign. So rev-vdW-DF2 missed our pass mark (0.2 eV and 25%, with differences under 50% off and 85% right in sign). RPBE met it. Trends between faces are barely tested. No measured case had a halogen, a precursor or a large ligand, or was on Mo or a silicide.", "In all 26 whole reactions that were checked against tabulated enthalpies (of metal halides, carbonyls and RuO₄), all four methods put the way from the gaseous precursor to the film too far uphill, by a mean 1.6 to 1.9 eV a molecule (47% to 57% of the mean size). Their spread doesn't show this error, and how it's shared among the steps is unknown.", "A random 162 steps were searched again on PET-MAD alone, about three times as hard and from another seed. In rev-vdW-DF2 its top was over 0.1 eV lower (about 14% of a typical barrier) in 24, and that much higher in 11. Only 10 of the lower ones were converged saddles that lead to the products, and those were at most 0.5 eV lower.", "As a test of the program alone, VASP made r²SCAN+rVV10 single points on the same structures for 1099 steps of smaller fragments without spin. Its barriers differed from our DFT code's by a mean 0.004 eV (0.6% of their mean size), and by at most 0.03."], "outcome": "The top is a saddle that was converged on DFT's forces, with a negative curvature along its mode. DFT relaxations from its two sides gave the structures before and after it. Those could stop at 0.05 eV/Å, so either may be a shelf and no true minimum.", "top_above_the_reactants_eV": {"rev-vdW-DF2": 0.05, "r²SCAN+rVV10": 0.07, "optB88-vdW": 0.05, "RPBE": 0.03, "range": "0.04 eV, of values near zero (0.02 eV without RPBE)"}, "top_above_the_free_molecule_eV": {"rev-vdW-DF2": -2.57, "r²SCAN+rVV10": -2.69, "optB88-vdW": -2.57, "RPBE": -1.31, "range": "1.38 eV, 60% of their mean size (0.12 eV without RPBE)", "signs": "agree"}, "reaction_energy_eV": {"rev-vdW-DF2": -0.01, "r²SCAN+rVV10": 0.0, "optB88-vdW": -0.01, "RPBE": -0.15, "range": "0.15 eV, of values near zero (0.01 eV without RPBE)", "signs": "too near zero to tell"}, "rates": {"about": "By transition-state theory, at kT/h over the highest in free energy of the top and the two sides, with no tunnelling, diffusion or count of equivalent paths. Where two fragments meet, a constant is per site, and is to be multiplied by both coverages. The adsorbate's atoms vibrate harmonically on a rigid slab, with imaginary modes and those under 50 cm⁻¹ raised to that, which understates the entropy of what is loosely bound.", "°C": [200, 300, 400], "forward": {"rev-vdW-DF2_zero_point_change_to_the_top_eV": -0.01, "rev-vdW-DF2_prefactor_over_the_top_at_300_°C_per_s": "2.3e+12", "log10_rate_constant_per_s": {"rev-vdW-DF2": [12.0, 12.0, 12.1], "r²SCAN+rVV10": [11.7, 11.9, 11.9], "optB88-vdW": [11.9, 12.0, 12.1], "RPBE": [12.2, 12.2, 12.2], "range": [0.5, 0.3, 0.3], "range_without_RPBE": [0.3, 0.1, 0.2]}}, "backward": {"rev-vdW-DF2_zero_point_change_to_the_top_eV": 0.0, "rev-vdW-DF2_prefactor_over_the_top_at_300_°C_per_s": "9.4e+11", "log10_rate_constant_per_s": {"rev-vdW-DF2": [11.3, 11.4, 11.5], "r²SCAN+rVV10": [11.2, 11.3, 11.4], "optB88-vdW": [11.4, 11.5, 11.5], "RPBE": [10.0, 10.4, 10.6], "range": [1.4, 1.1, 0.9], "range_without_RPBE": [0.2, 0.2, 0.1]}}, "from_the_gas": {"about": "Of an ideal gas that is trapped at every collision, and then either leaves or takes this step, on 15 sites a nm².", "collisions_per_site_and_s_at_10_Pa": [4500.0, 4100.0, 3800.0], "log10_chance_per_collision": {"rev-vdW-DF2": [0.0, 0.0, 0.0], "r²SCAN+rVV10": [0.0, 0.0, 0.0], "optB88-vdW": [0.0, 0.0, 0.0], "RPBE": [0.0, 0.0, 0.0], "range": [0.0, 0.0, 0.0], "range_without_RPBE": [0.0, 0.0, 0.0]}}}, "in_rev-vdW-DF2": {"apart": {"Al(N(CH3)2)I2*": "Al to 4 Al and 1 Ti; N to 1 Al; I to 1 Al", "Al(N(CH3)2)I*": "Al to 4 Al and 1 Ti; N to 1 Al", "I*": "I to 2 Al"}, "along_the_path": {"before": {"eV_against_the_top_on_the_structures_mesh": -0.01, "parting_Al1–I12_Å": 2.96, "bonded": "Al to 4 Al and 1 Ti; N to 1 Al; I to 1 Al (×2)"}, "top": {"eV_against_the_top_on_the_structures_mesh": 0.0, "parting_Al1–I12_Å": 3.19, "bonded": "Al to 4 Al and 1 Ti; N to 1 Al; I to 1 Al (×2)"}, "after": {"eV_against_the_top_on_the_structures_mesh": -0.06, "parting_Al1–I12_Å": 3.94, "bonded": "Al to 4 Al and 1 Ti; N to 1 Al; I to 2 Al"}}, "at_the_top": {"bonds_to_the_slab_Å": {"Al1–Ti(s)": [2.67], "Al1–Al(s)": [2.72, 2.79, 3.0, 3.01], "N6–Al(s)": [2.05], "I11–Al(s)": [3.24], "I12–Al(s)": [2.74]}, "own_bonds_Å": {"Al1–N6": 1.97, "C2–N6": 1.48, "N6–C7": 1.48, "Al1–I11": 2.64, "Al1–I12": 3.19}, "bader_charge_e": -1.27, "bader_charges_e": {"Al1": 1.01, "C2": 0.29, "N6": -1.51, "C7": 0.29, "I11": -0.71, "I12": -0.67}, "work_function_eV": {"clean": 4.29, "with_it": 4.38}, "d_band_centre_of_the_bonded_atoms_when_clean_eV": 1.13, "largest_move_of_a_slab_atom_Å": 0.24, "wavenumbers_cm-1": "17i 27 30 54 72 96 99 132 146 190 198 233 269 294 315 352 434 504 881 1015 1073 1088 1134 1201 1384 1409 1413 1431 1433 1448 2897 2899 2961 2963 2973 3004", "structure_Å": "Al1 0.00 0.00 1.41; C2 2.48 -0.02 2.93; H3 2.06 0.17 3.93; H4 3.48 -0.48 3.03; H5 2.61 0.95 2.43; N6 1.59 -0.90 2.15; C7 1.45 -2.18 2.89; H8 2.44 -2.65 3.01; H9 1.01 -2.00 3.89; H10 0.79 -2.87 2.35; I11 -0.89 1.84 3.08; I12 -2.17 -1.94 2.72; Ti(s) -0.05 0.26 -1.24; Al(s) 2.14 -1.15 0.19; Al(s) -2.18 -1.13 0.10; Al(s) 2.01 1.68 -0.06; Al(s) -2.09 1.70 0.07"}}, "notes": ["No barrier was sought between the gas and its adsorbed state."], "run_times": ["a search for a fragment's poses with the learned potential PET-MAD (96 atoms): 686 s on 16 vCPUs (AMD EPYC).", "a search for a step's saddles with the learned potential PET-MAD (96 atoms): 532 s on 16 vCPUs (Intel Xeon).", "rev-vdW-DF2 search for a saddle and its ends in our DFT code, with the learned potential PET-MAD choosing the steps, 2 runs (96 atoms): 313 to 1,439 s each on 16 vCPUs (AMD EPYC).", "rev-vdW-DF2 relaxation of a slab in our DFT code (84 atoms): 24 s on 16 vCPUs (AMD EPYC).", "rev-vdW-DF2 single point on a slab in our DFT code, with a search for lower electronic states, 3 runs (84 to 96 atoms): 22 to 319 s each on 16 vCPUs (AMD EPYC).", "r²SCAN+rVV10 single point on a slab in our DFT code, with a search for lower electronic states, 2 runs (84 to 96 atoms): 85 to 679 s each on 16 vCPUs (AMD EPYC, Intel Xeon).", "optB88-vdW single point on a slab in our DFT code, with a search for lower electronic states, 2 runs (84 to 96 atoms): 35 to 381 s each on 16 vCPUs (AMD EPYC, Intel Xeon).", "RPBE single point on a slab in our DFT code, with a search for lower electronic states, 2 runs (84 to 96 atoms): 26 to 181 s each on 16 vCPUs (AMD EPYC, Intel Xeon).", "searches for saddles and their ends with a learned potential, and not DFT (96 atoms): 25 s on one shared H100.", "rev-vdW-DF2 force constants of an adsorbate by finite differences in our DFT code, 2 runs (96 atoms): 578 to 1,023 s each on 16 vCPUs (AMD EPYC, Intel Xeon)."]}